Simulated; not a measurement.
{"formula": "As", "space_group": "R-3m", "property": "relaxed structure and ground state", "method": {"name": "revPBE+D3", "program": "dft", "in_general": "The crystal is relaxed with density functional theory in a plane-wave PAW code, using revPBE+D3, with spin. That is revPBE, a GGA functional, with the D3(BJ) correction for dispersion forces. DFT starts from a learned potential's guess (PET-MAD or PET-OMat) where that lies near the starting structure, and from the starting structure too where the guess goes far. A few collinear magnetic orders are tried wherever a moment survives, and the relaxation keeps the starting symmetry unless such an order lowers it. All this is at 0 K, for perfectly ordered crystals, without zero-point energy, spin–orbit coupling or a Hubbard U."}, "notes": ["Formation energy: 0.000 eV per atom, from grey As (space group R-3m)."], "structure": {"cell": {"a": 3.759, "c": 9.85}, "sites": [["As", "6c", 0, 0, 0.2322]], "relaxed_in": "revPBE+D3", "starting_structure": "a measured one from the Crystallography Open Database", "before_relaxation": {"space_group": "R-3m", "cell": {"a": 3.76, "c": 10.547}, "sites": [["As", "6c", 0, 0, 0.2271]]}}, "values": {"volume_Å3_per_atom": 20.09, "density_g_per_cm3": 6.19, "formation_energy_eV_per_atom": 0.0, "band_gap_eV": 0.0, "magnetic_order": "none"}, "measured": ["Measured at 299 K: a = 3.760 Å and c = 10.547 Å (Schiferl and Barrett, Journal of Applied Crystallography, 1969; COD 9009652). The relaxed volume is 6.7% smaller. In the measured cell, the relaxed fractional coordinates put every atom within 0.06 Å of its measured place."], "notes_on_the_results": {"notes": ["Relaxed As: space group R-3m, 2 atoms in the primitive cell, 20.09 Å³ per atom, 6.19 g/cm³", "Neighbours: As has 6 As (3 at 2.53 and 3 at 2.95 Å).", "The strongest bonds, judged by their lengths, form layers, and the shortest contact between those is As–As at 2.95 Å.", "DFT ends in this structure both from the starting structure and from a learned potential's guess.", "Magnetism: no moments survive from a start with parallel spins.", "Band gap (revPBE+D3): none, as the valence and conduction bands overlap, by at least 0.52 eV. The density of states at the Fermi level, averaged over about 0.1 eV, is 0.08 per eV per atom."]}, "run_times": {"this_calculation": ["revPBE+D3 single point, 2 runs (2 atoms, spin-polarised): 3 s (196 k-points) and 4 s (6×6×6 k-mesh) on 4 vCPUs (Intel Xeon).", "revPBE+D3 relaxation, 5 runs (2 atoms): from 6 s (13×13×13 k-mesh, 5 steps) to 48 s (2,048 k-points, 15 steps) on 4 vCPUs, summing to 85 s.", "revPBE+D3 single point with band energies, 4 runs (2 atoms, 11×11×11 k-mesh): from 1 s (bands at 37 k-points) to 8 s (bands at 1,852 k-points) on 4 vCPUs, summing to 15 s.", "s-dftd3, D3 dispersion energies at several volumes (2 atoms): 1 s on 4 vCPUs (AMD EPYC).", "Together these used 7.2 vCPU-minutes."]}}